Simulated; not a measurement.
{"formula": "InSbSe", "space_group": "Cm", "property": "electronic permittivity and Born charges", "method": {"name": "HSE06 perturbation theory, with the ions held, on the structure from r²SCAN+rVV10", "program": "dft", "known_error": "In our tests of HSE06 on 19 crystals without moments, the electronic permittivity was typically 2% from the measured one, and at worst 35% too low."}, "notes": ["Those differ slightly, which adds to the error of any difference between the runs, and can by itself fail a check.", "The indices and the reflectance, at normal incidence, hold well below the gap and above the vibrations, and the polarisability is by Clausius and Mossotti's relation. A single permittivity is a mean over directions, and the single index and the reflectance follow from the mean electronic permittivity. The principal indices are listed lowest first, and the birefringence is their spread.", "Tensors have x along a and y in the plane of a and b, and a Born tensor is that of the atom at its site's listed position, with a row for each direction of the field. An element's sites are numbered in the structure's order.", "The structure's stability wasn't tested in HSE06.", "The values leave out spin–orbit coupling.", "The remaining notes are on the crystal's structure and ground state.", "The gap in r²SCAN+rVV10 is typically 20 to 30% too narrow, by our tests."], "caution": "Some of these results are doubtful; see the notes after them.", "structure": {"cell": {"a": 15.952, "b": 4.063, "c": 6.801, "beta": 114.14}, "sites": [["In", "2a", 0, 0, 0], ["In", "2a", 0.4903, 0, 0.4518], ["Sb", "2a", 0.1882, 0, 0.2714], ["Sb", "2a", 0.6816, 0, 0.5589], ["Se", "2a", 0.4206, 0, 0.7426], ["Se", "2a", 0.8943, 0, 0.2162]], "relaxed_in": "r²SCAN+rVV10", "starting_structure": "a calculated one from the Alexandria database"}, "values": {"electronic_permittivity": 7.5, "refractive_index": 2.74, "principal_refractive_indices": [2.573, 2.677, 2.953], "birefringence": 0.38, "reflectance_below_the_gap": 0.216, "electronic_polarisability_Å3_per_formula_unit": 16.4, "electronic_permittivity_tensor": [[7.05, 0, 0.22], [0, 8.72, 0], [0.22, 0, 6.74]], "born_charges_e": [{"site": "In1", "mean": 2.21, "tensor": [[1.13, 0, -0.32], [0, 2.78, 0], [0.07, 0, 2.73]]}, {"site": "In2", "mean": 2.24, "tensor": [[2.05, 0, -0.67], [0, 2.53, 0], [-1.22, 0, 2.15]]}, {"site": "Sb1", "mean": 0.04, "tensor": [[0.47, 0, -0.05], [0, -0.16, 0], [0.38, 0, -0.18]]}, {"site": "Sb2", "mean": -0.19, "tensor": [[-0.27, 0, 0.4], [0, -0.16, 0], [0.14, 0, -0.14]]}, {"site": "Se1", "mean": -2.33, "tensor": [[-1.5, 0, 0.4], [0, -2.53, 0], [0.34, 0, -2.95]]}, {"site": "Se2", "mean": -1.98, "tensor": [[-1.87, 0, 0.24], [0, -2.47, 0], [0.29, 0, -1.61]]}]}, "ground_state": {"method": "r²SCAN+rVV10", "program": "dft", "energy_above_hull_meV_per_atom": 29, "magnetic_order": "none"}, "notes_on_the_results": {"notes": ["The field's k-mesh was a little too coarse. So HSE06's response is corrected by two thirds of the change that r²SCAN shows from that mesh to a converged one, since HSE06's electronic permittivity changed by about that share in our tests. Uncorrected, the mean electronic permittivity is 7.38.", "Light that passes straight through the layers has indices of 2.573 and 2.953, which differ by 0.379.", "Where the gap without exact exchange is narrow or closed, as it is here, HSE06's electronic permittivity can be far off."]}, "run_times": {"this_property": ["HSE06 single point (6 atoms, 24 k-points): 12 s on 16 vCPUs (AMD EPYC).", "HSE06 DFPT permittivity and Born charges with their ground state (6 atoms, 24 k-points): 9.0 min on 16 vCPUs (AMD EPYC).", "HSE06 DFPT permittivity and Born charges with their ground state (6 atoms, 80 k-points): 17 min on 32 vCPUs (AMD EPYC).", "r²SCAN DFPT permittivity and Born charges with their ground state (6 atoms, 24 k-points): 87 s on 4 vCPUs (AMD EPYC).", "r²SCAN DFPT permittivity and Born charges with their ground state (6 atoms, 80 k-points): 90 s on 16 vCPUs (AMD EPYC).", "r²SCAN DFPT permittivity and Born charges with their ground state (6 atoms, 80 k-points, 675-point k-mesh for the density and further k-points of its own for the field's response): 1.9 min on 16 vCPUs (AMD EPYC).", "Together these used 13 vCPU-hours."]}}